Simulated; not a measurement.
{"material": "amorphous La₀.₅Ta₀.₅O₁.₂₂N₀.₅₂ on 3C-SiC", "family": "amorphous insulators on silicon, germanium and other cubic channels", "design": {"channel": "3C-SiC", "host": "Ta", "guest": "La", "share": 0.5, "nitrogen": 0.3}, "what": "one periodic stack of amorphous La₀.₅Ta₀.₅O₁.₂₂N₀.₅₂ and 3C-SiC(001), with two interfaces", "formula": "La14Ta14C60N20O46Si70", "method": "A stack is periodic, with two abrupt interfaces on 3C-SiC(001), and has no native oxide, interlayer, hydrogen or fixed charge. Both of the channel's faces end in Si. The insulator has just enough extra anions to take the electrons of the faces' cut bonds. The insulator was melted and quenched between the faces by the learned potential PET-MAD, with every mass set to 25 u, under restraints that keep the channel whole, its back bonds free of anions, the anions apart and the film unpolarised. Then r²SCAN relaxed it for up to about eight steps at one k-point, with the channel's inner planes held, and lined up the two sides by the potentials at their atoms. The insulator's edges are medians over 6 cells of the glass alone, which PET-MAD quenched and r²SCAN relaxed. They are from PBE0 with 1/ε∞ of exact exchange, in one snapshot of PET-MAD's zero-point and 300 K vibrations. The channel's edges are HSE06's at r²SCAN's lattice, with the valence edge raised as spin–orbit coupling raises r²SCAN's. The code is our DFT code, but for the channel's lattice and spin–orbit shift and the glass's ε∞, which are VASP's.", "check_against_measurements": {"summary": "This method failed its check, against internal photoemission from one group on 12 channels and photoemission from seven groups on silicon. Between channels, a change in the insulator's conduction edge over the channel's valence edge was 0.68 eV off (root mean square), where 0.5 was allowed and predicting no change gives 0.70. A change of insulator was 0.69 eV off for electrons, against 0.64, and 0.87 for holes, against 0.92. Without silica, both were about twice as far off as predicting no change. Against internal photoemission, the conduction edges of insulators other than silica lay 0.5 eV too low on silicon, on average, and 0.5 eV too high on germanium. Barriers for holes were 0.7 eV too high on average, and Al₂O₃'s and HfO₂'s on silicon 0.9 to 2.3 eV too high. Nine of the alloy channels weren't compared, SiGe among them. The channel's gap, which the barrier for electrons subtracts, is unchecked, as are the density, the permittivity and the bonds.", "properties": {}}, "caveats": ["The potential feels no long-range field, and it sets where the ions near the interface end up, and so the interface's dipole. Melting eight pairs again in r²SCAN moved their mean barriers by up to 0.7 eV, and the standard errors leave that out.", "A stack has a gap if r²SCAN gives it over 0.3 eV at its one k-point. The others are averaged in, and the mean is unsound if they are the majority.", "By our own rule, a cell is partly crystallised if its cations' strongest Bragg peak is over half a perfect crystal's. Glassy ones have 0.15 to 0.4 of it, and some lie between.", "The hybrid's gaps of these glasses can miss those of real films by about 2 eV either way. Silica's is 9.9 eV against a measured 8.9 (Afanas'ev and Stesmans, 2000)."], "this_stack": {"electron_barrier_ev": 0.988, "hole_barrier_ev": 1.031, "r2scan_gap_at_one_k_point_ev": 1.837}, "mean_of_all_stacks": {"electron_barrier_ev": 1.089, "hole_barrier_ev": 0.935, "percent_with_a_gap": 100.0}, "partly_crystallised": false, "strongest_bragg_peak_of_the_cations": 0.438, "mean_atom_of_the_channel_faces": {"bonds_to_insulator_anions": 2.0, "bonds_to_insulator_cations": 0.0, "bonds_along_the_face": 0.0, "share_with_under_four_bonds": 0.0}, "largest_force_left_ev_angstrom": 0.096, "quench_ps": 13.8, "structure_from_learned_potential": {"lattice_angstrom": [[8.708, 4.354, 0.0], [-4.354, 8.708, 0.0], [0.0, 0.0, 30.481]], "sites_fractional": [["Si", 0.0024, 0.0011, 0.4279], ["Si", 0.2978, 0.0995, 0.4272], ["Si", 0.1849, 0.3973, 0.4285], ["Si", 0.4741, 0.4935, 0.4262], ["Si", 0.4223, 0.8062, 0.4264], ["Si", 0.7059, 0.902, 0.4295], ["Si", 0.603, 0.2002, 0.4303], ["Si", 0.8942, 0.2974, 0.4337], ["Si", 0.7636, 0.5894, 0.4331], ["Si", 0.1339, 0.7134, 0.4318], ["C", 0.2472, 0.2506, 0.3931], ["C", 0.3554, 0.9532, 0.3923], ["C", 0.4501, 0.6486, 0.3913], ["C", 0.5432, 0.3466, 0.3938], ["C", 0.6513, 0.0513, 0.3937], ["C", 0.7505, 0.7457, 0.3957], ["C", 0.8411, 0.4502, 0.3971], ["C", 0.9484, 0.1522, 0.3942], ["C", 0.0569, 0.8501, 0.3943], ["C", 0.1513, 0.5543, 0.3945], ["Si", 0.0969, 0.2001, 0.3575], ["Si", 0.2028, 0.9012, 0.357], ["Si", 0.2982, 0.6004, 0.3565], ["Si", 0.3966, 0.2982, 0.3568], ["Si", 0.5035, 0.0022, 0.3569], ["Si", 0.6018, 0.6987, 0.3569], ["Si", 0.697, 0.3991, 0.3581], ["Si", 0.8008, 0.1013, 0.3578], ["Si", 0.9033, 0.7967, 0.3589], ["Si", 0.9962, 0.503, 0.3596], ["C", 0.15, 0.05, 0.3214], ["C", 0.45, 0.15, 0.3214], ["C", 0.35, 0.45, 0.3214], ["C", 0.65, 0.55, 0.3214], ["C", 0.55, 0.85, 0.3214], ["C", 0.85, 0.95, 0.3214], ["C", 0.75, 0.25, 0.3214], ["C", 0.05, 0.35, 0.3214], ["C", 0.95, 0.65, 0.3214], ["C", 0.25, 0.75, 0.3214], ["Si", 0.0, 0.0, 0.2857], ["Si", 0.3, 0.1, 0.2857], ["Si", 0.2, 0.4, 0.2857], ["Si", 0.5, 0.5, 0.2857], ["Si", 0.4, 0.8, 0.2857], ["Si", 0.7, 0.9, 0.2857], ["Si", 0.6, 0.2, 0.2857], ["Si", 0.9, 0.3, 0.2857], ["Si", 0.8, 0.6, 0.2857], ["Si", 0.1, 0.7, 0.2857], ["C", 0.25, 0.25, 0.25], ["C", 0.35, 0.95, 0.25], ["C", 0.45, 0.65, 0.25], ["C", 0.55, 0.35, 0.25], ["C", 0.65, 0.05, 0.25], ["C", 0.75, 0.75, 0.25], ["C", 0.85, 0.45, 0.25], ["C", 0.95, 0.15, 0.25], ["C", 0.05, 0.85, 0.25], ["C", 0.15, 0.55, 0.25], ["Si", 0.1, 0.2, 0.2143], ["Si", 0.2, 0.9, 0.2143], ["Si", 0.3, 0.6, 0.2143], ["Si", 0.4, 0.3, 0.2143], ["Si", 0.5, 1.0, 0.2143], ["Si", 0.6, 0.7, 0.2143], ["Si", 0.7, 0.4, 0.2143], ["Si", 0.8, 0.1, 0.2143], ["Si", 0.9, 0.8, 0.2143], ["Si", 1.0, 0.5, 0.2143], ["C", 0.15, 0.05, 0.1786], ["C", 0.45, 0.15, 0.1786], ["C", 0.35, 0.45, 0.1786], ["C", 0.65, 0.55, 0.1786], ["C", 0.55, 0.85, 0.1786], ["C", 0.85, 0.95, 0.1786], ["C", 0.75, 0.25, 0.1786], ["C", 0.05, 0.35, 0.1786], ["C", 0.95, 0.65, 0.1786], ["C", 0.25, 0.75, 0.1786], ["Si", 0.0, 0.0, 0.1428], ["Si", 0.3, 0.1, 0.1428], ["Si", 0.2, 0.4, 0.1428], ["Si", 0.5, 0.5, 0.1428], ["Si", 0.4, 0.8, 0.1428], ["Si", 0.7, 0.9, 0.1428], ["Si", 0.6, 0.2, 0.1428], ["Si", 0.9, 0.3, 0.1428], ["Si", 0.8, 0.6, 0.1428], ["Si", 0.1, 0.7, 0.1428], ["C", 0.25, 0.25, 0.1071], ["C", 0.35, 0.95, 0.1071], ["C", 0.45, 0.65, 0.1071], ["C", 0.55, 0.35, 0.1071], ["C", 0.65, 0.05, 0.1071], ["C", 0.75, 0.75, 0.1071], ["C", 0.85, 0.45, 0.1071], ["C", 0.95, 0.15, 0.1071], ["C", 0.05, 0.85, 0.1071], ["C", 0.15, 0.55, 0.1071], ["Si", 0.0977, 0.197, 0.0712], ["Si", 0.1948, 0.8968, 0.0693], ["Si", 0.2994, 0.5967, 0.0715], ["Si", 0.402, 0.2959, 0.0726], ["Si", 0.5005, 0.9988, 0.0718], ["Si", 0.5992, 0.7025, 0.072], ["Si", 0.6991, 0.4025, 0.0725], ["Si", 0.7989, 0.1039, 0.0714], ["Si", 0.9032, 0.8032, 0.0703], ["Si", 0.0009, 0.4997, 0.072], ["C", 0.142, 0.0465, 0.0323], ["C", 0.4524, 0.1468, 0.0364], ["C", 0.3518, 0.4438, 0.0376], ["C", 0.6495, 0.5543, 0.0367], ["C", 0.5487, 0.8491, 0.0346], ["C", 0.8484, 0.9547, 0.0345], ["C", 0.748, 0.2577, 0.0364], ["C", 0.0484, 0.3485, 0.0366], ["C", 0.9541, 0.6499, 0.0346], ["C", 0.2457, 0.742, 0.0328], ["Si", 0.9753, 0.0324, 0.9946], ["Si", 0.3036, 0.0953, 0.0018], ["Si", 0.2074, 0.372, 0.0031], ["Si", 0.5004, 0.4976, 0.0038], ["Si", 0.3979, 0.7958, 0.0005], ["Si", 0.697, 0.9077, 0.9998], ["Si", 0.6005, 0.2022, 0.0008], ["Si", 0.8933, 0.32, 0.0007], ["Si", 0.798, 0.6083, 0.0027], ["Si", 0.1063, 0.6649, 0.9952], ["Ta", 0.8689, 0.8145, 0.589], ["N", 0.6586, 0.059, 0.9713], ["O", 0.6021, 0.5405, 0.4583], ["O", 0.4419, 0.1532, 0.4577], ["O", 0.9654, 0.1724, 0.7757], ["O", 0.4061, 0.034, 0.8657], ["La", 0.3621, 0.2877, 0.5351], ["La", 0.9114, 0.8895, 0.7105], ["N", 0.8269, 0.4003, 0.7033], ["O", 0.7729, 0.1997, 0.6318], ["O", 0.2676, 0.6708, 0.7723], ["N", 0.7439, 0.2438, 0.4623], ["O", 0.5904, 0.3844, 0.5417], ["O", 0.8565, 0.9506, 0.4543], ["N", 0.5284, 0.6702, 0.5553], ["Ta", 0.5521, 0.9999, 0.7482], ["N", 0.086, 0.741, 0.5901], ["O", 0.1853, 0.1648, 0.8216], ["La", 0.0154, 0.522, 0.523], ["La", 0.0064, 0.3554, 0.8297], ["La", 0.7007, 0.67, 0.779], ["O", 0.0517, 0.6907, 0.4756], ["O", 0.0684, 0.7236, 0.9479], ["La", 0.3006, 0.4851, 0.9031], ["O", 0.8126, 0.6252, 0.5669], ["Ta", 0.3824, 0.1653, 0.8206], ["N", 0.7017, 0.2725, 0.8961], ["O", 0.8115, 0.6053, 0.4839], ["N", 0.0913, 0.5071, 0.6636], ["N", 0.9325, 0.1081, 0.8667], ["Ta", 0.9881, 0.0042, 0.8132], ["Ta", 0.1598, 0.1679, 0.7459], ["O", 0.1037, 0.9737, 0.7558], ["O", 0.3579, 0.6189, 0.6535], ["O", 0.6724, 0.7095, 0.8568], ["La", 0.3518, 0.5056, 0.7221], ["La", 0.7419, 0.1755, 0.5437], ["O", 0.6935, 0.95, 0.8911], ["O", 0.6953, 0.1242, 0.723], ["Ta", 0.1977, 0.5918, 0.6179], ["O", 0.8462, 0.4679, 0.9756], ["La", 0.9041, 0.7765, 0.8964], ["O", 0.981, 0.9937, 0.5898], ["O", 0.9595, 0.9549, 0.9459], ["O", 0.346, 0.9435, 0.9749], ["Ta", 0.6399, 0.3079, 0.8387], ["Ta", 0.9931, 0.4903, 0.7171], ["La", 0.4909, 0.8926, 0.5333], ["Ta", 0.1746, 0.9315, 0.5807], ["N", 0.9297, 0.1866, 0.9668], ["La", 0.0271, 0.267, 0.6177], ["O", 0.4613, 0.9509, 0.6959], ["O", 0.3362, 0.4427, 0.4565], ["N", 0.561, 0.8548, 0.4583], ["N", 0.3671, 0.1366, 0.7564], ["Ta", 0.6577, 0.5628, 0.5301], ["O", 0.5522, 0.6111, 0.7227], ["O", 0.5481, 0.3549, 0.9769], ["N", 0.2073, 0.4427, 0.5791], ["O", 0.2862, 0.7569, 0.4533], ["N", 0.5243, 0.8737, 0.7971], ["O", 0.752, 0.7537, 0.9743], ["N", 0.2583, 0.2357, 0.9709], ["O", 0.3382, 0.8995, 0.6132], ["La", 0.5643, 0.7518, 0.6605], ["O", 0.4466, 0.6417, 0.9752], ["O", 0.9122, 0.3221, 0.558], ["O", 0.7602, 0.4363, 0.8134], ["O", 0.6868, 0.859, 0.7273], ["O", 0.1517, 0.0516, 0.4526], ["O", 0.1451, 0.3295, 0.8893], ["O", 0.7296, 0.9175, 0.5599], ["O", 0.8537, 0.8809, 0.7987], ["O", 0.1556, 0.1558, 0.6847], ["Ta", 0.2258, 0.7303, 0.8293], ["Ta", 0.7905, 0.1116, 0.9154], ["N", 0.1085, 0.8822, 0.8482], ["N", 0.4438, 0.346, 0.8418], ["Ta", 0.5365, 0.8506, 0.8583], ["La", 0.1563, 0.0981, 0.9059], ["La", 0.387, 0.12, 0.6439], ["O", 0.5967, 0.1466, 0.8058], ["O", 0.5147, 0.32, 0.6762], ["N", 0.3796, 0.7266, 0.8691], ["N", 0.1213, 0.3775, 0.7519], ["Ta", 0.6993, 0.2702, 0.6827], ["N", 0.8095, 0.8026, 0.6458], ["O", 0.1687, 0.5128, 0.9751], ["N", 0.0455, 0.3551, 0.4604], ["O", 0.4952, 0.1337, 0.5704], ["O", 0.2127, 0.1387, 0.5914], ["O", 0.934, 0.6606, 0.7413], ["O", 0.2475, 0.9341, 0.527], ["O", 0.1239, 0.5844, 0.8534]]}, "structure_after_r2scan": {"lattice_angstrom": [[8.708, 4.354, 0.0], [-4.354, 8.708, 0.0], [0.0, 0.0, 30.481]], "sites_fractional": [["Si", 0.0029, 0.0005, 0.4268], ["Si", 0.2983, 0.0996, 0.4264], ["Si", 0.1862, 0.3977, 0.428], ["Si", 0.4767, 0.4939, 0.4252], ["Si", 0.4215, 0.8062, 0.4255], ["Si", 0.7062, 0.9017, 0.4284], ["Si", 0.6043, 0.2003, 0.4298], ["Si", 0.8957, 0.2975, 0.433], ["Si", 0.767, 0.5895, 0.4317], ["Si", 0.1328, 0.7132, 0.431], ["C", 0.2479, 0.2508, 0.3927], ["C", 0.3553, 0.9535, 0.3917], ["C", 0.4507, 0.6485, 0.3908], ["C", 0.5442, 0.3467, 0.3932], ["C", 0.6516, 0.0515, 0.3931], ["C", 0.7513, 0.7454, 0.3949], ["C", 0.8424, 0.4504, 0.3962], ["C", 0.9493, 0.1519, 0.3936], ["C", 0.0567, 0.8495, 0.3936], ["C", 0.1516, 0.5546, 0.394], ["Si", 0.0977, 0.2001, 0.3574], ["Si", 0.2029, 0.9012, 0.3569], ["Si", 0.2985, 0.6006, 0.3565], ["Si", 0.3973, 0.2983, 0.3568], ["Si", 0.5036, 0.0024, 0.3568], ["Si", 0.6021, 0.6986, 0.3568], ["Si", 0.6976, 0.3992, 0.3579], ["Si", 0.801, 0.1015, 0.3577], ["Si", 0.9034, 0.7967, 0.3586], ["Si", 0.9969, 0.5028, 0.3594], ["C", 0.15, 0.05, 0.3214], ["C", 0.45, 0.15, 0.3214], ["C", 0.35, 0.45, 0.3214], ["C", 0.65, 0.55, 0.3214], ["C", 0.55, 0.85, 0.3214], ["C", 0.85, 0.95, 0.3214], ["C", 0.75, 0.25, 0.3214], ["C", 0.05, 0.35, 0.3214], ["C", 0.95, 0.65, 0.3214], ["C", 0.25, 0.75, 0.3214], ["Si", 0.0, 0.0, 0.2857], ["Si", 0.3, 0.1, 0.2857], ["Si", 0.2, 0.4, 0.2857], ["Si", 0.5, 0.5, 0.2857], ["Si", 0.4, 0.8, 0.2857], ["Si", 0.7, 0.9, 0.2857], ["Si", 0.6, 0.2, 0.2857], ["Si", 0.9, 0.3, 0.2857], ["Si", 0.8, 0.6, 0.2857], ["Si", 0.1, 0.7, 0.2857], ["C", 0.25, 0.25, 0.25], ["C", 0.35, 0.95, 0.25], ["C", 0.45, 0.65, 0.25], ["C", 0.55, 0.35, 0.25], ["C", 0.65, 0.05, 0.25], ["C", 0.75, 0.75, 0.25], ["C", 0.85, 0.45, 0.25], ["C", 0.95, 0.15, 0.25], ["C", 0.05, 0.85, 0.25], ["C", 0.15, 0.55, 0.25], ["Si", 0.1, 0.2, 0.2143], ["Si", 0.2, 0.9, 0.2143], ["Si", 0.3, 0.6, 0.2143], ["Si", 0.4, 0.3, 0.2143], ["Si", 0.5, 1.0, 0.2143], ["Si", 0.6, 0.7, 0.2143], ["Si", 0.7, 0.4, 0.2143], ["Si", 0.8, 0.1, 0.2143], ["Si", 0.9, 0.8, 0.2143], ["Si", 1.0, 0.5, 0.2143], ["C", 0.15, 0.05, 0.1786], ["C", 0.45, 0.15, 0.1786], ["C", 0.35, 0.45, 0.1786], ["C", 0.65, 0.55, 0.1786], ["C", 0.55, 0.85, 0.1786], ["C", 0.85, 0.95, 0.1786], ["C", 0.75, 0.25, 0.1786], ["C", 0.05, 0.35, 0.1786], ["C", 0.95, 0.65, 0.1786], ["C", 0.25, 0.75, 0.1786], ["Si", 0.0, 0.0, 0.1428], ["Si", 0.3, 0.1, 0.1428], ["Si", 0.2, 0.4, 0.1428], ["Si", 0.5, 0.5, 0.1428], ["Si", 0.4, 0.8, 0.1428], ["Si", 0.7, 0.9, 0.1428], ["Si", 0.6, 0.2, 0.1428], ["Si", 0.9, 0.3, 0.1428], ["Si", 0.8, 0.6, 0.1428], ["Si", 0.1, 0.7, 0.1428], ["C", 0.25, 0.25, 0.1071], ["C", 0.35, 0.95, 0.1071], ["C", 0.45, 0.65, 0.1071], ["C", 0.55, 0.35, 0.1071], ["C", 0.65, 0.05, 0.1071], ["C", 0.75, 0.75, 0.1071], ["C", 0.85, 0.45, 0.1071], ["C", 0.95, 0.15, 0.1071], ["C", 0.05, 0.85, 0.1071], ["C", 0.15, 0.55, 0.1071], ["Si", 0.0978, 0.1976, 0.0714], ["Si", 0.1954, 0.8963, 0.0694], ["Si", 0.2995, 0.5966, 0.0713], ["Si", 0.4026, 0.2964, 0.0724], ["Si", 0.5012, 0.9986, 0.0716], ["Si", 0.5996, 0.7024, 0.0718], ["Si", 0.6993, 0.4025, 0.0722], ["Si", 0.7988, 0.104, 0.0711], ["Si", 0.9035, 0.8029, 0.0701], ["Si", 0.0012, 0.5002, 0.0718], ["C", 0.1436, 0.0465, 0.0329], ["C", 0.4542, 0.147, 0.0364], ["C", 0.3525, 0.4439, 0.0373], ["C", 0.6503, 0.5544, 0.0364], ["C", 0.5494, 0.8494, 0.0342], ["C", 0.8495, 0.9547, 0.0344], ["C", 0.7482, 0.2583, 0.036], ["C", 0.0492, 0.3491, 0.0367], ["C", 0.9551, 0.6502, 0.0342], ["C", 0.2462, 0.7421, 0.0326], ["Si", 0.98, 0.0323, 0.9958], ["Si", 0.305, 0.0955, 0.0025], ["Si", 0.2076, 0.3724, 0.0029], ["Si", 0.5015, 0.4978, 0.0037], ["Si", 0.3984, 0.7957, 0.0005], ["Si", 0.6984, 0.9084, 0.9992], ["Si", 0.6015, 0.2023, 0.0001], ["Si", 0.8943, 0.3209, 0.001], ["Si", 0.7992, 0.6083, 0.0021], ["Si", 0.1075, 0.665, 0.9946], ["Ta", 0.8782, 0.8167, 0.5879], ["N", 0.6617, 0.0601, 0.9704], ["O", 0.6063, 0.5394, 0.4569], ["O", 0.4421, 0.1535, 0.4567], ["O", 0.9917, 0.176, 0.778], ["O", 0.4267, 0.0324, 0.8704], ["La", 0.3755, 0.2982, 0.535], ["La", 0.9314, 0.8728, 0.7109], ["N", 0.8795, 0.3717, 0.6895], ["O", 0.7675, 0.1734, 0.6305], ["O", 0.2892, 0.6668, 0.7701], ["N", 0.7456, 0.2434, 0.4613], ["O", 0.6023, 0.3818, 0.5408], ["O", 0.8573, 0.9499, 0.4528], ["N", 0.52, 0.6626, 0.5474], ["Ta", 0.5706, 0.0059, 0.7482], ["N", 0.0942, 0.7451, 0.589], ["O", 0.2101, 0.1567, 0.822], ["La", 0.0184, 0.5261, 0.5235], ["La", 0.0268, 0.3522, 0.8308], ["La", 0.7112, 0.6729, 0.7801], ["O", 0.0524, 0.6919, 0.4752], ["O", 0.0733, 0.722, 0.9466], ["La", 0.3156, 0.4843, 0.9042], ["O", 0.8147, 0.6314, 0.5655], ["Ta", 0.407, 0.16, 0.8232], ["N", 0.7325, 0.2761, 0.8951], ["O", 0.8164, 0.6047, 0.4823], ["N", 0.1275, 0.524, 0.6671], ["N", 0.9497, 0.0913, 0.8676], ["Ta", 0.0099, 0.0029, 0.8126], ["Ta", 0.1867, 0.17, 0.7462], ["O", 0.1186, 0.9798, 0.7511], ["O", 0.3886, 0.6155, 0.6485], ["O", 0.6924, 0.7114, 0.8574], ["La", 0.3701, 0.4979, 0.7174], ["La", 0.7552, 0.1718, 0.5448], ["O", 0.7103, 0.9485, 0.8927], ["O", 0.7164, 0.1274, 0.7256], ["Ta", 0.2188, 0.6033, 0.6166], ["O", 0.8472, 0.4674, 0.9752], ["La", 0.9132, 0.7842, 0.8955], ["O", 0.9853, 0.9975, 0.5851], ["O", 0.9714, 0.956, 0.9471], ["O", 0.3466, 0.944, 0.9748], ["Ta", 0.6586, 0.3147, 0.8394], ["Ta", 0.0155, 0.4832, 0.7162], ["La", 0.4955, 0.8931, 0.5317], ["Ta", 0.181, 0.9393, 0.579], ["N", 0.933, 0.1866, 0.9677], ["La", 0.0404, 0.2812, 0.6202], ["O", 0.481, 0.9586, 0.695], ["O", 0.3388, 0.4428, 0.4554], ["N", 0.561, 0.8549, 0.4565], ["N", 0.3924, 0.1403, 0.7575], ["Ta", 0.662, 0.5619, 0.5276], ["O", 0.5737, 0.6046, 0.7221], ["O", 0.5478, 0.356, 0.9758], ["N", 0.2129, 0.4509, 0.5791], ["O", 0.2849, 0.7578, 0.4519], ["N", 0.5392, 0.8855, 0.799], ["O", 0.7539, 0.7535, 0.9739], ["N", 0.2586, 0.2344, 0.9717], ["O", 0.344, 0.8986, 0.6119], ["La", 0.5828, 0.7562, 0.6627], ["O", 0.4475, 0.6417, 0.9747], ["O", 0.9193, 0.3269, 0.5608], ["O", 0.7771, 0.4381, 0.8108], ["O", 0.6997, 0.8595, 0.7275], ["O", 0.1513, 0.0517, 0.4511], ["O", 0.1672, 0.32, 0.8889], ["O", 0.7326, 0.9153, 0.5594], ["O", 0.8759, 0.8802, 0.7962], ["O", 0.1938, 0.1743, 0.685], ["Ta", 0.2485, 0.7219, 0.8273], ["Ta", 0.8082, 0.1122, 0.9166], ["N", 0.1346, 0.8766, 0.8438], ["N", 0.4608, 0.3428, 0.8443], ["Ta", 0.5523, 0.8513, 0.8601], ["La", 0.1772, 0.0893, 0.9068], ["La", 0.4054, 0.1199, 0.6413], ["O", 0.6207, 0.1517, 0.808], ["O", 0.5373, 0.3204, 0.6751], ["N", 0.4009, 0.7192, 0.8681], ["N", 0.1446, 0.3776, 0.7523], ["Ta", 0.7201, 0.2609, 0.6809], ["N", 0.8239, 0.8038, 0.6453], ["O", 0.1697, 0.5123, 0.9745], ["N", 0.0465, 0.3569, 0.4595], ["O", 0.5051, 0.1332, 0.567], ["O", 0.2215, 0.1415, 0.592], ["O", 0.9338, 0.6443, 0.7402], ["O", 0.2544, 0.9403, 0.5255], ["O", 0.1468, 0.575, 0.8512]]}, "definitions": "The barrier for holes is the channel's valence edge less the insulator's, and that for electrons is the insulator's conduction edge less the channel's. By our own rule, the glass's valence edge passes over one filled level for every 20 anions, which in oxides usually puts it 0.2 to 0.7 eV under the highest, and with nitrogen can put it further. Its conduction edge passes over up to as many empty levels that are spread over fewer than ten atoms.", "run_times": ["r²SCAN and HSE06 on the channel's crystal in our DFT code (8 atoms): 9 s on 16 vCPUs (AMD EPYC).", "melt, quench and vibrations of the glass with PET-MAD, 6 runs (93 atoms): 2,244 to 2,349 s each on 4 vCPUs (AMD EPYC).", "r²SCAN relaxation of the glass in our DFT code, 6 runs (93 atoms): 164 to 508 s each on 16 vCPUs (AMD EPYC, Intel Xeon).", "levels of the glass in our DFT code, once with HSE06 and twice with dielectric-dependent PBE0, 6 runs (93 atoms): 208 to 1,402 s each on 16 vCPUs (AMD EPYC, Intel Xeon).", "melt and quench of the insulator on the channel with PET-MAD, 10 runs (224 atoms): 873 to 1,614 s each on 16 vCPUs (AMD EPYC).", "r²SCAN relaxation of the stack in our DFT code, 10 runs (224 atoms): 116 to 473 s each on 16 vCPUs (AMD EPYC, Intel Xeon)."]}